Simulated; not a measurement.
{"property": "XPS core-level shifts at a defect", "host": "α-Al₂O₃", "formula": "Al2O3", "space_group": "R-3c", "defect": "C on a site of O", "symbol": "C_O(+4)", "charge": 4, "series": ["Core-level shifts of the host's atoms around a guest on a site of O in α-Al₂O₃"], "method": "Every value is calculated by DFT, and not measured, in the plane-wave PAW program VASP 6.6.1. The cell has 190 sites, on a lattice from r²SCAN in our DFT code, with one mean-value k-point, a cutoff of 410 eV and the PAW files Al_GW, C and O. The start is the lowest state of this charge in an earlier search of many sites, shapes and spins, in r²SCAN and HSE06. Its relaxation is in the meta-GGA r²SCAN, as a closed shell. That state's bonds, charges and core levels are used to choose at most three atoms, within 5.5 Å of the defect. On that structure, r²SCAN, the screened hybrid HSE06 and the GGA PBEsol give each one's binding energy as the difference of two total energies (ΔSCF), without and with a whole core hole. Its electron leaves the cell, the valence electrons relax, and the atoms and the other core electrons are held. The hole has no spin, and there is no spin–orbit coupling. Such an energy holds a constant of the PAW file, so only its shift is given, from a reference in the same supercell. Our own code aligns each cell with the perfect one by its far atoms' core levels, and takes out the potential of a charged defect's images, as Kumagai and Oba's point charges (Phys. Rev. B 89, 195205) in the crystal's calculated static permittivity. Bader charges are from critic2, with the smooth valence density summed in the whole density's basins, so they can differ from all-electron ones. The warm-ups start from neutral atoms' density, which in a charged cell draws a harmless warning from VASP's mixer (BRMIX).", "definitions": "A positive shift is to a higher binding energy. It's that between two peaks of one sample, with one Fermi level, in the limit of few defects. A defect that moves the Fermi level also moves all the peaks together, which isn't counted. A charged defect's own potential is counted, with no screening by free carriers or by a nearby defect of the other sign. The initial-state part is from the Kohn–Sham core level in the ground state, and the screening part is the rest, which is negative where the electrons screen the hole better than at the reference. The final state is the one that an SCF with a closed shell reached, and there are no satellites, widths or intensities. Few atoms lie beside a dilute defect, so a shift doesn't show that its peak could be seen. A small v is a vacancy.", "lab_check": "This method missed its lab check, whose mark was a mean miss of 25%. On 36 shifts of a host's atom with one or two known bonds changed, r²SCAN's mean miss was 0.63 eV, or 56% of the measured shifts' mean size (59% in HSE06 and 52% in PBEsol). Of the 34 that were measured at 0.3 eV or more, it gave 33 the right sign and 1 almost no shift, but it gave the smaller shift of Si–H in silicon the wrong sign. All are lines of O, C, Si, Ge or As, so no metal's line was checked, and none was measured at a lone defect in a bulk crystal. They are of the same bond at a surface, at an interface or in a film, where its strain, screening and charge differ. Our shift was too large in 13 of the 14 where our defect was charged (mostly O–H), and too small in 15 of the 22 where it was neutral. On 6 shifts between two forms of a guest, mostly in heavily doped or implanted samples, r²SCAN's mean miss was 2.55 eV (89%), with every sign right. Most of that miss is from two shifts in SiO₂ between forms of opposite charge, which it made about 2.5 times too large.", "known_error": "In our tests in r²SCAN, a cell about twice as large moved 35 shifts at 16 charged defects by a mean 0.02 eV (1.5% of their mean size) and at most 0.08, and 12 shifts at 6 neutral ones by a mean 0.04 eV (6%) and at most 0.15, at a deep defect in silicon. A cutoff of 600 eV with harder PAW files for the light elements moved 20 shifts by a mean 0.01 eV (0.7%). Like atoms' core levels in the perfect cells differ by up to 0.04 eV, and mostly by under 0.01, so a shift of under 0.1 eV means little. Searching 61 defects again, with three times the random moves, found a lower state at 7 of their 183 stable charges (4%).", "notes": ["In the search for starts, the same atoms had a lower state as another defect, so this one is metastable.", "In our tests on a few gas molecules, the frozen core of this PAW file for Al put two Al 2p shifts a mean 0.15 eV (12%) off all-electron ΔSCF's in PySCF."], "lines": [{"line": "C 1s", "atom": "C1", "which": "the defect's own C", "neighbours_in_r²SCAN": "2 O at 1.32 to 1.34 Å and 1 Al at 2.16 Å", "Bader_charge_in_r²SCAN_e": 0.92, "against": "the line of C_Al(+1) in the same crystal", "no_value": {"r²SCAN": "With the core hole, the far atoms feel about half of the usual charge or less, by a rough test of ours. So unless a filled defect level is only polarised, the valence band may have given the defect much of an electron, leaving a hole spread over the cell, whose energy this cell can't give."}}, {"line": "O 1s", "atom": "O2", "which": "the O whose bonds the defect changes most, or one of several such, which is on or near a site of its own, 1.3 Å from the nearest part of the defect", "neighbours_in_r²SCAN": "1 C at 1.32 Å and 2 Al at 1.96 to 1.99 Å", "Bader_charge_in_r²SCAN_e": -1.42, "against": "the line of O in the perfect crystal", "shift_eV": {"r²SCAN": 4.53, "HSE06": 4.68, "PBEsol": 4.35}, "agreement_between_methods": "The three methods agree on the sign. They span 0.33 eV, or 7% of their mean size.", "parts_in_r²SCAN_eV": {"initial_state": 4.93, "screening": -0.4}, "alignment_and_images_included_in_r²SCAN_eV": 1.34, "reference_sites_in_r²SCAN": [{"neighbours": "4 Al at 1.86 to 1.97 Å", "Bader_charge_e": -1.67}]}, {"line": "Al 2p", "atom": "Al5", "which": "the Al whose bonds the defect changes most, or one of several such, which is on or near a site of its own, 2.1 Å from the nearest part of the defect", "neighbours_in_r²SCAN": "5 O at 1.73 to 2.26 Å and 1 C at 2.16 Å", "Bader_charge_in_r²SCAN_e": 2.48, "against": "the line of Al in the perfect crystal", "shift_eV": {"r²SCAN": 2.03, "HSE06": 2.09, "PBEsol": 1.96}, "agreement_between_methods": "The three methods agree on the sign. They span 0.13 eV, or 6% of their mean size.", "parts_in_r²SCAN_eV": {"initial_state": 2.13, "screening": -0.1}, "alignment_and_images_included_in_r²SCAN_eV": 1.33, "reference_sites_in_r²SCAN": [{"neighbours": "6 O at 1.86 to 1.97 Å", "Bader_charge_e": 2.51}]}], "structure_in_r²SCAN": {"shape": "One C lies between the sites, with 2 O at 1.32 to 1.34 Å and 1 Al at 2.16 Å. A 4-fold site of O is empty, 1.42 Å from the C. Of the host's other atoms, these have drawn apart: Al–O from 1.97 to 2.75 Å.", "largest_force_eV_per_Å": 0.02, "triplet_above_the_closed_shell_at_this_structure_and_k_point_eV": 2.62, "nearest_and_most_shifted_atoms": {"columns": "atom, x, y and z (Å from the defect's middle), Bader charge (e), and initial-state shift (eV; Al 2p, C 1s and O 1s) from its own site in the perfect crystal, or for one of the defect's own atoms from its reference", "rows": ["C1 -0.306 -0.215 -0.603 +0.92 -0.19", "O2 0.583 -0.944 -1.260 -1.42 +4.93", "O3 -1.318 0.069 -1.431 -1.42 +4.85", "Al4 -0.738 -1.308 1.592 +2.49 +1.69", "Al5 -0.702 1.877 -0.220 +2.48 +2.13", "Al6 1.969 0.382 -0.714 +2.49 +2.16", "Al7 1.881 0.212 2.089 +2.49 +1.60", "O8 0.814 1.593 -1.513 -1.62 +2.24", "O9 2.359 -0.962 0.586 -1.67 +2.12", "Al10 -0.724 -1.322 -2.670 +2.50 +1.75", "O11 -2.282 -1.080 0.623 -1.62 +1.75", "O12 2.446 1.474 0.636 -1.67 +1.94", "O13 0.818 -1.134 2.718 -1.67 +1.73", "O14 1.000 1.659 2.711 -1.67 +1.49", "O15 -1.330 0.093 2.720 -1.67 +1.61", "O16 0.097 -2.623 0.623 -1.65 +1.59", "O17 -1.328 2.829 -1.602 -1.67 +1.91"]}, "references": {"C_Al(+1)": "One C lies 0.86 Å from a 6-fold site of Al, with 3 O at 1.30 Å."}, "primitive_cell_Å": ["-4.7596 0.0000 0.0000", "2.3798 -4.1219 0.0000", "-2.3798 1.3740 4.3321"], "supercell_matrix": [[-2, -3, -1], [0, 2, -1], [3, 0, -1]], "nearest_image_Å": 12.7}, "run_times": ["r²SCAN relaxation in VASP, with core levels and a triplet's single point, 2 runs (190 atoms): 694 to 874 s each on 16 vCPUs (AMD EPYC).", "r²SCAN relaxation of the perfect cell in VASP, with core levels and Bader charges (190 atoms): 284 s on 16 vCPUs (AMD EPYC).", "r²SCAN single point in VASP, and its Bader charges in critic2, 3 runs (190 atoms): 224 to 307 s each on 16 vCPUs (AMD EPYC).", "r²SCAN single points without a core hole and with each, in VASP, from a semilocal warm-up, 4 runs (190 atoms): 305 to 1,014 s each on 16 vCPUs (AMD EPYC).", "HSE06 single point without a core hole, in VASP, from a semilocal warm-up, 2 runs (190 atoms): 979 to 1,312 s each on 16 vCPUs (AMD EPYC).", "HSE06 single point with a core hole, in VASP, from a semilocal warm-up, 4 runs (190 atoms): 1,090 to 1,528 s each on 16 vCPUs (AMD EPYC, Intel Xeon).", "PBEsol single points without a core hole and with each, in VASP, from a semilocal warm-up, 3 runs (190 atoms): 177 to 634 s each on 16 vCPUs (AMD EPYC).", "PBEsol single point without a core hole, in VASP, from a semilocal warm-up (190 atoms): 63 s on 16 vCPUs (Intel Xeon)."]}